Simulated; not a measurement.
{"formula": "AuSn", "space_group": "P6_3/mmc", "property": "phonon spectrum", "method": {"name": "harmonic phonons by finite displacements in r²SCAN", "program": "The DFT code for the forces and phonopy 4.13 for the interpolation, with our own scripts for the force constants and sums", "known_error": "In our tests on crystals that r²SCAN makes metals without moments, the entropy at 298 K was typically 2% from the measured one and at worst 13% too low (13 crystals), the highest optical frequency at Γ, without any longitudinal shift, typically 4% and at worst 14% (14), and the zone's boundary wasn't tested."}, "notes": ["The force constants are from frozen waves at 8 distinct wavevectors, on a superlattice that is at least 11 Å across.", "The electrons are smeared by 0.15 eV, which weakens any anomaly that comes from the Fermi surface.", "The sums over the modes are given whether or not the crystal survives to each temperature, and leave out anharmonicity, thermal expansion and the electrons' part.", "The k-points can move a metal's low modes far: in our tests a denser mesh raised one by half in one metal, and made a large imaginary one real in another.", "An instability that the Fermi surface causes between the calculated wavevectors could be missed, as could a weak one to a uniform strain.", "The Debye temperature is that of a Debye spectrum with the same mean frequency, and can lie far from the usual one, which rests on the sound waves.", "The dispersion's lines are in the reciprocal axes of the conventional cell, and run from Γ up to the wave that doubles the primitive cell. A point with * is interpolated, which is least sure for the lowest branches, and can make a real mode imaginary.", "The values leave out spin–orbit coupling."], "values": {"has_imaginary_modes": false, "highest_frequency_cm-1": 169, "optical_frequencies_at_gamma_cm-1": [50, 50, 87, 98, 104, 104, 129, 129, 155], "frequencies_at_zone_boundary_cm-1": {"M": [32, 42, 55, 57, 74, 78, 103, 104, 108, 128, 129, 168], "A": [32, 32, 32, 32, 90, 90, 112, 112, 118, 118, 118, 118], "L": [39, 39, 51, 51, 77, 77, 99, 99, 121, 121, 142, 142]}, "dispersion_cm-1": {"(ζ, 0, 0)": {"ζ = 0": [0, 0, 0, 50, 50, 87, 98, 104, 104, 129, 129, 155], "ζ = 1/8*": [12, 17, 32, 47, 51, 87, 100, 101, 103, 128, 129, 157], "ζ = 1/4": [23, 29, 45, 53, 56, 85, 98, 103, 104, 127, 129, 162], "ζ = 3/8*": [29, 38, 51, 56, 70, 81, 102, 103, 107, 128, 128, 166], "ζ = 1/2": [32, 42, 55, 57, 74, 78, 103, 104, 108, 128, 129, 168]}, "(ζ, ζ, 0)": {"ζ = 0": [0, 0, 0, 50, 50, 87, 98, 104, 104, 129, 129, 155], "ζ = 1/6*": [30, 30, 45, 52, 60, 87, 94, 104, 108, 127, 129, 163], "ζ = 1/4": [30, 43, 46, 53, 66, 89, 93, 103, 119, 125, 131, 168], "ζ = 1/3*": [34, 34, 52, 59, 59, 85, 99, 99, 124, 129, 129, 169], "ζ = 1/2": [32, 42, 55, 57, 74, 78, 103, 104, 108, 128, 129, 168]}, "(0, 0, ζ)": {"ζ = 0": [0, 0, 0, 50, 50, 87, 98, 104, 104, 129, 129, 155], "ζ = 1/8*": [9, 9, 27, 48, 48, 89, 98, 105, 105, 128, 128, 152], "ζ = 1/4*": [18, 18, 44, 44, 53, 93, 98, 108, 108, 126, 126, 142], "ζ = 3/8*": [25, 25, 39, 39, 75, 96, 100, 113, 113, 122, 122, 128], "ζ = 1/2": [32, 32, 32, 32, 90, 90, 112, 112, 118, 118, 118, 118]}}, "density_of_states": {"bin_width_cm-1": 10, "percent_of_modes": [0, 1, 2, 11, 12, 7, 4, 4, 9, 10, 9, 4, 15, 4, 2, 3, 3]}, "mean_frequency_cm-1": 87, "mean_frequency_by_element_cm-1": {"Au": 76, "Sn": 99}, "debye_temperature_of_the_mean_frequency_K": 168, "widest_gap_cm-1": 0, "zero_point_energy_meV_per_atom": 16.3, "vibrational_free_energy_meV_per_atom": {"50 K": 14, "100 K": 5, "200 K": -29, "298 K": -75, "600 K": -260, "1000 K": -566}, "vibrational_entropy_J_per_K_mol_atoms": {"50 K": 11.0, "100 K": 24.0, "200 K": 39.9, "298 K": 49.6, "600 K": 66.9, "1000 K": 79.6}, "isochoric_heat_capacity_J_per_K_mol_atoms": {"50 K": 15.2, "100 K": 21.5, "200 K": 24.0, "298 K": 24.5, "600 K": 24.8, "1000 K": 24.9}, "isochoric_specific_heat_at_298_K_J_per_g_K": 0.155, "mean_on_site_force_constant_N_per_m": {"Au": 86, "Sn": 76}, "rms_displacement_along_one_axis_at_298_K_Å": {"Au": 0.122, "Sn": 0.115}, "rms_displacement_along_one_axis_at_0_K_Å": {"Au": 0.039, "Sn": 0.042}, "rms_displacement_by_axis_at_298_K_Å": {"Au": {"c": 0.089, "perpendicular to c": 0.136}, "Sn": {"c": 0.122, "perpendicular to c": 0.111}}}, "measured": ["Measured: heat capacity 12.06 cal/(mol K) (298.15 K).", "Measured: heat capacity 12.263 cal/(mol K) (298 K).", "Measured: standard entropy 23.45 cal/(mol K), or 49.06 J/(K·mol of atoms) (298 K).", "Measured: standard entropy 23.22 cal/(mol K) (298.15 K).", "Measured: standard entropy 98.1 J/(mol K), or 49 J/(K·mol of atoms) (hexagonal, 298 K)."], "structure": {"cell": {"a": 4.355, "c": 5.602}, "sites": [["Au", "2a", 0, 0, 0], ["Sn", "2c", "1/3", "2/3", 0.25]], "relaxed_in": "r²SCAN", "starting_structure": "a measured one from the Crystallography Open Database"}, "ground_state": {"method": "r²SCAN", "program": "dft", "energy_above_hull_meV_per_atom": 0, "magnetic_order": "none"}, "notes_on_the_results": {"notes": ["The zone's boundary is listed only where a wave doubles the cell. The softest mode there has 70% of its kinetic energy on Au and 30% on Sn, and moves the atoms mostly perpendicular to c. Au moves furthest.", "The spectrum has no gap wider than 6 cm⁻¹."]}, "run_times": {"this_property": ["r²SCAN single point (4 atoms, 1,920 k-points): 27 s on 4 vCPUs (Intel Xeon).", "r²SCAN single point, 18 runs: from 31 s (4 atoms, 1,920 k-points) to 3.1 min (16 atoms, 480 k-points) on 16 vCPUs, summing to 26 min.", "phonopy, phonon spectrum and thermal properties from given force constants (4 atoms): 2 s on 4 vCPUs (Intel Xeon).", "phonopy, phonon density of states from given force constants (4 atoms): 2 s on 4 vCPUs (Intel Xeon).", "phonopy, phonon dispersion from given force constants (4 atoms): 2 s on 4 vCPUs (Intel Xeon).", "Together these used 6.9 vCPU-hours."]}}